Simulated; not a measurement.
{"formula": "PdRhO3", "space_group": "Cmmm", "property": "orbital make-up of the electronic states", "method": {"name": "r²SCAN, with Löwdin's projections of the states", "program": "our DFT code", "known_error": "In our tests on 61 crystals, our DFT code and VASP agreed within 0.05 eV on a centre and 1 point on a share nine times in ten, but another choice of orbitals often changes a share by 10 to 60% of itself, and typically moves a centre by 0.1 eV, or by 0.3 for an early metal's d and 0.7 for a metal's p."}, "notes": ["Our DFT code projects the states on free atoms' orbitals, made orthogonal by Löwdin's method, and our own script averages over energy, so counts and shares are approximate.", "A shell's centre is the mean energy of the middle 80% of its filled states, over all its element's atoms, and its marks are the means around their 10% and 90% points. Its count includes its share of the bonds, so a formally empty shell has one too.", "What a shell has below the lowest energy that is counted, as in the 2s bands of N, O and F, is left out, so its count can be short.", "Energies are from the Fermi level, and states are counted down to −12 eV. A shell may have gaps between its marks, so its centre is a mean and needn't be a level. Weight in a distant band can pull a mark far out, and the centre too.", "Densities of states are of both spins, and are converged to about 5%, except beside narrow peaks and in dips. Those at the Fermi level are averaged over about 0.1 eV, so beside a steep edge they take in its tail.", "The rest of the states lies in shells that aren't named, such as most elements' outer s, or in no orbital, as between the atoms. Most metals' empty p shells aren't projected on, so their neighbours' counts and shares take in part of that weight.", "The remaining notes are on the crystal's structure and ground state.", "Without a U, r²SCAN can turn an insulating oxide or halide with moments into a metal.", "r²SCAN can give a metal moments that are too large, or that the real one lacks, and can choose the wrong order."], "structure": {"cell": {"a": 7.304, "b": 9.996, "c": 3.066}, "sites": [["Pd", "2a", 0, 0, 0], ["Pd", "2b", 0.5, 0, 0], ["Rh", "4f", 0.25, 0.25, 0.5], ["O", "4j", 0, 0.1441, 0.5], ["O", "8p", 0.1883, 0.3642, 0]], "relaxed_in": "r²SCAN", "starting_structure": "a calculated one from the Alexandria database"}, "values": {"filled_shells": {"Pd 4d": {"electrons_per_atom": 8.4, "centre_eV": -2.7, "lower_mark_eV": -6.4, "upper_mark_eV": -0.8}, "Rh 4d": {"electrons_per_atom": 7.1, "centre_eV": -3.03, "lower_mark_eV": -7.0, "upper_mark_eV": -0.6}, "O 2p": {"electrons_per_atom": 4.8, "centre_eV": -4.74, "lower_mark_eV": -7.1, "upper_mark_eV": -1.2}}, "states_at_the_fermi_level_per_eV_per_atom": 0.28, "mean_states_per_eV_per_atom_in_ranges_from_the_fermi_level": {"−1.5 to 0 eV": 0.87, "−0.3 to 0 eV": 0.41, "0 to 0.3 eV": 0.46, "0 to 1.5 eV": 0.25}, "shares_at_the_fermi_level_percent": {"O 2p": 39, "Pd 4d": 31, "Rh 4d": 26, "the rest": 4}, "states_at_the_fermi_level_per_eV_per_atom_of_its_element": {"Pd 4d": 0.44, "Rh 4d": 0.37, "O 2p": 0.19}}, "ground_state": {"method": "r²SCAN", "program": "our DFT code", "energy_above_hull_meV_per_atom": 82, "magnetic_order": "antiferromagnetic"}, "notes_on_the_results": {"notes": ["Within 1.5 eV of the Fermi level the density of states, per eV and atom and averaged over about 0.1 eV, is highest (1.47) at the lower end of that range. Within 1.5 eV of the Fermi level it is lowest (0.14) at +1.30 eV."]}, "run_times": {"this_property": ["Our DFT code, r²SCAN single point with density of states (10 atoms, 432 k-points, 2,541-point k-mesh for the density of states, spin-polarised): 48 s on 16 vCPUs (AMD EPYC)."]}}